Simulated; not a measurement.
{"reaction": "Hf(NMe2)4(NH3) → Hf(NMe2)4 + NH3", "what": "Loss of NH3 from amminetetrakis(dimethylamido)hafnium as a neutral molecule, in the gas", "ligands": {"NMe2": "dimethylamido", "NH3": "ammine"}, "about": "Each species is calculated as one uncharged molecule in vacuum, in its lowest form found, whatever its form in a real solid, liquid or vapour. Molecules are chosen to fill series, and some have never been made.", "series": ["Loss of NH3 from M(NMe2)4(NH3) as a neutral molecule, in the gas", "Loss of L from Hf(NMe2)4L as a neutral molecule, in the gas", "Loss of NH3 from Hf(NH3)Z4 as a neutral molecule, in the gas"], "method": {"program": "The DFT code, in Gaussian basis sets, with all electrons and scalar relativity (X2C).", "structures": "Shapes, conformers and spins were searched with the learned potential OrbMol-v2. The lowest few of each spin were then relaxed in PBE0-D3(BJ), which also gave the harmonic vibrations. That used x2c-TZVPPall on C and H, and the energies' basis on other atoms.", "energies": "Single points on those structures, each with a search for lower electronic states, in x2c-TZVPPall (quadruple zeta from K on) with added diffuse functions, and with no counterpoise correction. Open shells are unrestricted, and so is a singlet where that lowers it. Each species has the spin that is lowest in ωB97M-V, which is the main method. ωB97M(2) is a double hybrid.", "CCSD(T)": "On restricted Hartree–Fock orbitals, in x2c-TZVPPall, plus MP2's change on going to x2c-QZVPPall with added diffuse functions. Hf to Hg instead have cc-pwCVTZ-PP and cc-pwCVQZ-PP, with core potentials. The valence is correlated, with any shells just under it, and the rest is frozen. It isn't extrapolated to a complete basis.", "thermal_terms": "An ideal gas at 1 bar, of rigid rotors with PBE0-D3(BJ)'s unscaled harmonic vibrations. The entropy of modes under about 100 cm⁻¹ is damped by Grimme's formula. Only one conformer counts, so entropies and free energies of floppy molecules are rough. All the methods share these terms, and the spin–orbit shift.", "charges_and_bond_orders": "Intrinsic charges and spin populations come from the DFT code's own form of intrinsic atomic orbitals, and bond orders are Wiberg–Mayer indices in similar orbitals.", "spin_orbit_coupling": "Its shift is that of self-consistent two-component PBE0, in a triple-zeta basis with spin–orbit core potentials on heavy atoms. A light degenerate radical has its first-order lowering instead, and a free F, Cl or Br atom has its hydride's shift plus that lowering (an atom's from the DFT code's built-in PBE atom)."}, "check_against_measurements": "This reaction counts as unchecked, as the check had too few cases like it. On 25 measured binding enthalpies of neutral ligands (mostly CO on transition metals, and amines and ethers on group 13), ωB97M-V is off by a mean of 13 kJ/mol (12%), and misses the marks that were set beforehand.", "check_of_the_search": "Of 139 random reactions that were searched again, with 2.5 times the effort and other random starts, 0 of 263 species and 2 of 32 saddles came out over 4 kJ/mol lower. The largest fall in a barrier was 41 kJ/mol (13%). The reaction enthalpies moved by a mean of 0.1 kJ/mol (0.04%). That leaves out 1 whose repeat hadn't ended.", "products_less_reactants": {"enthalpy_at_298_K_kJ_per_mol": {"ωB97M-V": 44.2, "PBE0-D3(BJ)": 40.5, "r²SCAN-D4": 40.9, "ωB97M(2)": 42.8, "CCSD(T)": 43.4}, "agreement": "The 5 values agree on its sign. They span 4 kJ/mol, or 8% of ωB97M-V's.", "its_parts_kJ_per_mol": {"ωB97M-V electronic energy": 50.3, "spin–orbit shift": -0.3, "PBE0-D3(BJ) zero-point energy": -8.7, "heating to 298 K": 2.8}, "PBE0-D3(BJ)_entropy_at_298_K_J_per_mol_K": 147, "ωB97M-V_Gibbs_energy_at_1_bar_kJ_per_mol": {"298 K": 0, "500 K": -29, "700 K": -58}, "D3(BJ)_dispersion's_part_of_PBE0's_value_kJ_per_mol": 17.0}, "the_broken_bond_in_PBE0-D3(BJ)": {"ligand": "NH3", "distances_Å": {"Hf–N": 2.517}, "bond_order": 0.25, "relaxed_force_constant_N_per_m": 53, "ligand's_intrinsic_charge_e": 0.14, "ligand's_Bader_charge_e": 0.04, "electronic_energy_to_part_the_unrelaxed_fragments_kJ_per_mol": 77, "their_relaxation_afterwards_kJ_per_mol": {"the rest": -31, "the ligand": 0}}, "ceilings_on_the_rate": {"method": "A rough ceiling, as no path was searched: the equilibrium constant, times the rate at which the two products would rejoin if every collision of hard spheres 5 Å across did so, and at most kT/h. A barrier to rejoining, a change of spin or the need to line up makes the real rate lower, perhaps by powers of ten. It's the forward rate alone, in the high-pressure limit, so a small molecule at a reactor's pressure can be far slower, and a surface far faster. The rates aren't checked against measurements, and an error of 10 kJ/mol changes one 8-fold at 300 °C. The methods share their entropies, whose error can be tenfold too, and isn't in the spread.", "200 °C": {"log10_of_the_rate_per_s": {"ωB97M-V": 12.8, "PBE0-D3(BJ)": 13.0, "r²SCAN-D4": 13.0, "ωB97M(2)": 12.9, "CCSD(T)": 12.9}, "spread_across_methods_in_powers_of_ten": 0.2, "at the cap that kT/h sets": ["PBE0-D3(BJ)", "r²SCAN-D4"], "in_ωB97M-V": {"set_by": "the products' parting", "ΔH_kJ_per_mol": 42, "log10_of_the_prefactor_of_exp(−ΔH/RT)_per_s": 17.4}}, "300 °C": "In every method it's at the cap that kT/h sets, 10^13.1 per s, so the energies don't limit it.", "400 °C": "In every method it's at the cap that kT/h sets, 10^13.1 per s, so the energies don't limit it."}, "species": [{"species": "Hf(NMe2)4(NH3)", "name": "amminetetrakis(dimethylamido)hafnium", "formula": "C8H27HfN5", "spin": "singlet", "starts_relaxed": {"by the learned potential": 48, "by DFT, until clearly higher": 3}, "in_PBE0-D3(BJ)": {"bonds_to_the_centre": [{"ligand": "NMe2", "count": 2, "distances_Å": {"Hf–N": 2.055}, "bond_order": 0.92, "relaxed_force_constant_N_per_m": 261, "ligand's_intrinsic_charge_e": -0.37}, {"ligand": "NMe2", "count": 2, "distances_Å": {"Hf–N": 2.067}, "bond_order": 0.89, "relaxed_force_constant_N_per_m": 260, "ligand's_intrinsic_charge_e": -0.38}, {"ligand": "NH3", "count": 1, "distances_Å": {"Hf–N": 2.517}, "bond_order": 0.25, "relaxed_force_constant_N_per_m": 53, "ligand's_intrinsic_charge_e": 0.14}], "angles_degrees": {"N–Hf–N": [82, 83, 95, 98, 99, 117, 121, 178]}, "centre's_charge_e": {"intrinsic": 1.36, "Bader": 2.49}, "dipole_moment_D": 3.81, "highest_filled_level_eV": -5.15, "orbital_gap_eV": 4.55, "zero_point_energy_kJ_per_mol": 950.9, "entropy_at_298_K_J_per_mol_K": 677, "strongest_harmonic_infrared_bands_[cm⁻¹,km/mol]": [[990, 538], [1134, 235], [2932, 317], [2950, 716], [2975, 357]], "atoms_Å": "Hf 0.000 0.000 0.000; C -0.664 1.965 2.295; N 0.362 1.223 1.611; C 1.680 1.587 2.055; H -0.553 3.052 2.152; H -1.657 1.688 1.928; H -0.654 1.786 3.382; H 2.445 1.025 1.511; H 1.830 1.387 3.129; H 1.888 2.658 1.902; C 1.597 -2.603 -0.787; N 1.565 -1.173 -0.668; C 2.777 -0.585 -1.184; H 1.789 -2.924 -1.823; H 0.643 -3.053 -0.496; H 2.387 -3.064 -0.168; H 2.723 0.505 -1.146; H 2.955 -0.868 -2.233; H 3.664 -0.900 -0.613; C -2.978 0.397 -0.653; N -1.960 -0.570 -0.328; C -2.488 -1.905 -0.371; H -2.560 1.406 -0.674; H -3.803 0.389 0.077; H -3.425 0.207 -1.641; H -3.264 -2.079 0.393; H -1.704 -2.653 -0.224; H -2.954 -2.129 -1.343; C 0.358 2.907 -1.256; N 0.123 1.499 -1.404; C -0.059 1.142 -2.788; H 0.495 3.164 -0.204; H -0.480 3.509 -1.643; H 1.256 3.236 -1.804; H 0.824 1.389 -3.398; H -0.236 0.067 -2.896; H -0.918 1.661 -3.240; N -0.131 -1.770 1.785; H 0.105 -1.205 2.592; H -1.048 -2.168 1.943; H 0.539 -2.527 1.729"}}, {"species": "Hf(NMe2)4", "name": "tetrakis(dimethylamido)hafnium (TDMAH)", "formula": "C8H24HfN4", "spin": "singlet", "starts_relaxed": {"by the learned potential": 32, "by DFT, until clearly higher": 2}, "in_PBE0-D3(BJ)": {"bonds_to_the_centre": [{"ligand": "NMe2", "count": 4, "distances_Å": {"Hf–N": 2.037}, "bond_order": 0.95, "relaxed_force_constant_N_per_m": 295, "ligand's_intrinsic_charge_e": -0.35}], "angles_degrees": {"N–Hf–N": [109, 110]}, "centre's_charge_e": {"intrinsic": 1.38, "Bader": 2.45}, "dipole_moment_D": 0.01, "highest_filled_level_eV": -5.77, "orbital_gap_eV": 5.47, "zero_point_energy_kJ_per_mol": 851.6, "entropy_at_298_K_J_per_mol_K": 632, "strongest_harmonic_infrared_bands_[cm⁻¹,km/mol]": [[989, 544], [1214, 177], [1290, 211], [2962, 997], [2994, 418]], "atoms_Å": "Hf 0.000 0.000 0.000; C -2.978 0.730 -0.700; N -1.653 0.371 -1.131; C -1.562 0.243 -2.564; H -3.298 1.694 -1.122; H -3.725 -0.018 -1.006; H -3.022 0.812 0.388; H -2.258 -0.514 -2.956; H -0.553 -0.059 -2.868; H -1.789 1.190 -3.077; C 2.290 -1.946 -0.928; N 0.897 -1.706 -0.658; C 0.079 -2.859 -0.944; H 2.461 -2.215 -1.982; H 2.885 -1.056 -0.715; H 2.688 -2.770 -0.318; H -0.980 -2.644 -0.759; H 0.353 -3.722 -0.319; H 0.166 -3.176 -1.994; C 2.376 1.677 0.791; N 1.301 1.558 -0.163; C 1.300 2.635 -1.117; H 2.343 0.863 1.524; H 2.324 2.622 1.354; H 3.363 1.642 0.306; H 0.472 2.526 -1.822; H 1.192 3.615 -0.628; H 2.233 2.668 -1.699; C -0.897 0.944 2.714; N -0.543 -0.226 1.950; C -0.604 -1.430 2.736; H -0.818 1.850 2.104; H -1.929 0.893 3.092; H -0.238 1.082 3.585; H -0.325 -2.298 2.136; H 0.078 -1.389 3.599; H -1.614 -1.607 3.134"}}, {"species": "NH3", "name": "ammonia", "formula": "H3N", "smiles": "N", "spin": "singlet"}], "run_times": ["search over shapes, conformers and spins, with the learned potential OrbMol-v2, 3 runs (4 to 41 atoms): 11 to 579 s each on 4 vCPUs (AMD EPYC).", "PBE0-D3(BJ) relaxations and vibrations, in the DFT code, 2 runs (37 to 41 atoms): 608 to 1,389 s each on 16 vCPUs (AMD EPYC).", "single points in four functionals, with PBE0's charges and bond orders, in the DFT code, 2 runs (37 to 41 atoms): 178 to 368 s each on 16 vCPUs (AMD EPYC).", "PBE0-D3(BJ) relaxations and vibrations, in the DFT code (4 atoms): 7 s on 4 vCPUs (AMD EPYC).", "single points in four functionals, with PBE0's charges and bond orders, in the DFT code (4 atoms): 15 s on 4 vCPUs (AMD EPYC).", "PBE0 single points without and with spin–orbit coupling, in the DFT code, 2 runs (37 to 41 atoms): 15 to 42 s each on 16 vCPUs (AMD EPYC).", "CCSD(T) in a triple-zeta basis, and MP2 in a quadruple-zeta one, in the DFT code, 2 runs (37 to 41 atoms): 112 to 193 s each on one H100.", "PBE0 single points without and with spin–orbit coupling, in the DFT code (4 atoms): 3 s on 4 vCPUs (AMD EPYC).", "CCSD(T) in a triple-zeta basis, and MP2 in a quadruple-zeta one, in the DFT code (4 atoms): 3 s on 4 vCPUs (AMD EPYC).", "PBE0-D3(BJ) single points of the two unrelaxed fragments, in the DFT code (37 atoms): 40 s on 16 vCPUs (AMD EPYC)."]}